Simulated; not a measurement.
{"formula": "C20H10O4", "space_group": "P-1", "property": "refractive index and optical absorption", "method": {"name": "r²SCAN+rVV10 by independent particles, moved to HSE06's gap, without excitons, local fields, phonons or spin–orbit coupling", "program": "dft", "known_error": "In our tests on three crystals of molecules or rare-gas atoms the refractive index was 6 to 9% too high, partly because their relaxed cells are denser than the measured ones."}, "notes": ["Local fields, which are strong in a molecule or a molecular ion, would lower the index most along its bonds, and can halve the birefringence, though they hardly changed a carbonate's.", "The onsets rest on HSE06's gap, which is too narrow in such crystals, and leave out excitons, which lower a real edge and so take back much of that error, or reverse it. In our two tests, that gap lay 0.3 and 0.4 eV above the measured edge of absorption.", "Coordinates of k are in the reciprocal axes of the conventional cell."], "caution": "The crystal's structure or ground state is in some doubt; see the notes after the results.", "values": {"refractive_index_at_long_wavelengths": 1.93, "electronic_permittivity": 3.72, "refractive_index_at_589_nm": 2.08, "refractive_index_at_589_nm_by_polarisation": {"at 32° from b": 1.96, "at 27° from c": 1.98, "at 32° from a": 2.28}, "birefringence_at_long_wavelengths": 0.256, "birefringence_at_589_nm": 0.317, "abbe_number": null, "onset_of_direct_absorption_at_1_per_μm_eV": 2.79, "onset_above_band_gap_eV": 0.13, "onset_of_direct_absorption_at_10_per_μm_eV": 2.89, "direct_absorption_at_589_nm_per_μm": 0, "efficiency_of_an_ideal_solar_cell_0.5_μm_thick_by_direct_absorption_percent": 7.2}, "structure": {"cell": {"a": 7.792, "b": 8.319, "c": 11.519, "alpha": 79.31, "beta": 79.3, "gamma": 69.03}, "sites": [["C", "2i", 0.0287, 0.2346, 0.3153], ["C", "2i", 0.0684, 0.7838, 0.439], ["C", "2i", 0.0949, 0.2496, 0.5102], ["C", "2i", 0.1353, 0.7975, 0.6361], ["C", "2i", 0.1423, 0.2479, 0.3884], ["C", "2i", 0.1635, 0.5192, 0.1295], ["C", "2i", 0.1782, 0.8094, 0.5124], ["C", "2i", 0.1957, 0.5378, -0.0006], ["C", "2i", 0.2076, 0.3074, 0.5689], ["C", "2i", 0.2481, 0.3338, 0.19], ["C", "2i", 0.2549, 0.97, 0.9815], ["C", "2i", 0.2925, 0.9903, 0.8573], ["C", "2i", 0.302, 0.2875, 0.317], ["C", "2i", 0.3338, 0.3788, 0.5061], ["C", "2i", 0.329, 0.418, 0.9368], ["C", "2i", 0.3674, 0.4016, 0.3759], ["C", "2i", 0.3752, 0.8439, 0.055], ["C", "2i", 0.4154, 0.2339, 0.119], ["C", "2i", 0.463, 0.8828, 0.8078], ["C", "2i", 0.4562, 0.2644, 0.9965], ["H", "2i", 0.1131, 0.7824, 0.3443], ["H", "2i", 0.1105, 0.6579, 0.954], ["H", "2i", 0.1245, 0.0537, 0.0222], ["H", "2i", 0.1789, 0.3059, 0.6647], ["H", "2i", 0.2271, 0.8101, 0.6911], ["H", "2i", 0.1915, 0.0848, 0.8041], ["H", "2i", 0.3045, 0.8354, 0.4721], ["H", "2i", 0.3353, 0.8264, 0.1506], ["H", "2i", 0.3512, 0.4422, 0.8403], ["H", "2i", 0.4053, 0.4332, 0.552], ["O", "2i", 0.0667, 0.6373, 0.1865], ["O", "2i", 0.0916, 0.2626, 0.1976], ["O", "2i", 0.4505, 0.4957, 0.3172], ["O", "2i", 0.4738, 0.1265, 0.3101]], "relaxed_in": "r²SCAN+rVV10", "starting_structure": "a measured one from the Crystallography Open Database"}, "ground_state": {"method": "r²SCAN+rVV10", "program": "dft", "energy_above_hull_meV_per_atom": 311, "magnetic_order": "none"}, "notes_on_the_results": {"notes": ["Every transition is moved up by 0.77 eV, which makes the least direct gap 2.73 eV, as in HSE06. The band gap in HSE06 is 2.66 eV, and without phonons nothing is absorbed between the two.", "The transition across r²SCAN+rVV10's least direct gap, at a point near k = (0.33, 0.2, 0.31), is weak: its Kane energy 2|p|²/m is 0.03 eV, as a mean over polarisations. The first transition at that point whose mean Kane energy is 1 eV or more lies 2.48 eV higher.", "Some polarisation reaches 1 per μm at 2.73 eV, and at 2.88 eV all of them do, a spread of 0.15 eV. The first polarisation lies at 33° from b and the last nearly perpendicular to the ab plane, 72° apart.", "Up to 10 eV, the mean ε₂, smoothed by 0.1 eV, has peaks of 4.1 at 3.1 eV, 4.6 at 5.3 eV, 4.9 at 5.8 eV and 1.7 at 7.3 eV.", "The mean index rises by 0.2080 from 656 to 486 nm, for an Abbe number of 5.2, which doesn't count, since the crystal absorbs at or near those wavelengths.", "Sunlight (AM1.5G) offers 4.4 mA/cm² above the band gap of 2.66 eV, of which a film 500 nm thick on a mirror, with no reflection at its front, absorbs 3.3 by direct transitions. With only the radiative loss of a perfect absorber with that gap, a film's efficiency would be 7.2%.", "The remaining notes are on the crystal's structure and ground state.", "In our tests on crystals of molecules, so narrow a gap in r²SCAN+rVV10 was typically 25 to 40% narrower than HSE06's, which may itself be too narrow."]}, "run_times": {"this_property": ["HSE06 single point with band energies (68 atoms, 18 k-points, bands at 8 k-points): 58 s on 32 vCPUs (Intel Xeon).", "r²SCAN+rVV10 single point with independent-particle optics (68 atoms, 32 k-points, 278 bands, k·p interpolation between the k-points): 88 s on 16 vCPUs (Intel Xeon).", "r²SCAN+rVV10 single point with independent-particle optics (68 atoms, 32 k-points, 1 k-point for the optics, 88 empty bands): 60 s on 16 vCPUs (Intel Xeon).", "Together these used 70 vCPU-minutes."]}}